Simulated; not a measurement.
{"formula": "SrAuIn", "space_group": "Pnma", "property": "surface energy and work function", "of": {"face": "(0 0 1)", "termination": "In, with Au at 0.42 Å beneath it as cut"}, "method": {"name": "r²SCAN on a slab", "program": "dft", "known_error": "In our r²SCAN tests, work functions were 0.2 eV too low on average and up to 0.7 (37 faces of 16 crystals), and five elements' mean surface energies within 21% of measurement; compounds' are untested."}, "notes": ["The surface stress is rough: in our test on one face of a metal, it went from 0.8 to 1.9 N/m with the mesh and the thickness.", "The slab is bare and stoichiometric. A learned potential (PET-OMat) chose its cut and starting positions, from which r²SCAN relaxed it. A reconstruction may have been missed, and no other thickness was tried.", "The values leave out spin–orbit coupling."], "structure": {"cell": {"a": 7.728, "b": 4.798, "c": 8.504}, "sites": [["Sr", "4c", 0.0256, 0.25, 0.1831], ["Au", "4c", 0.2834, 0.25, 0.884], ["In", "4c", 0.1548, 0.25, 0.5663]], "relaxed_in": "r²SCAN", "starting_structure": "a calculated one from the Materials Project", "slab": {"atoms": 24, "thickness_A": 17.0, "surface_cell": {"a": 4.8, "b": 7.73, "gamma": 90.0}}}, "values": {"surface_energy_J_per_m2": 0.85, "work_function_eV": 3.76, "tensile_surface_stress_averaged_over_directions_N_per_m": 1.0, "outer_atoms_move_out_from_slab_middle_A": {"In": 0.04}}, "ground_state": {"method": "r²SCAN", "program": "dft", "energy_above_hull_meV_per_atom": 0, "magnetic_order": "none"}, "notes_on_the_results": {"notes": ["The cut breaks 10.8 Au–In (2.90 Å), 10.8 Sr–In (3.41 to 3.56 Å), 5.4 Sr–Au (3.23 Å) and 5.4 Sr–Sr (3.95 Å) bonds per nm², for the two new faces together.", "Another cut of this face gives 0.82 J/m²."]}, "run_times": {"this_property": ["The learned potential PET-OMat, first guess at the structure, which DFT may not use (12 atoms): 8 s on 4 vCPUs (Intel Xeon).", "The learned potential PET-OMat, screening and relaxations of candidate slabs, 3 runs (at most 112 atoms): from 47 s (1 face) to 2.9 min (14 faces) on 16 vCPUs, summing to 4.5 min.", "r²SCAN relaxation in a fixed cell, 4 runs (24 atoms, cell with vacuum): from 38 s (40 k-points, 4 steps) to 69 s (40 k-points, 5 steps) on 16 vCPUs (AMD EPYC), summing to 3.5 min.", "r²SCAN single point, 7 runs: from 24 s (12 atoms, 672 k-points) to 89 s (24 atoms, 84 k-points, cell with vacuum) on 16 vCPUs (AMD EPYC), summing to 4.9 min.", "Together these used 3.4 vCPU-hours.", "These runs were for 4 cuts of its faces together."]}}